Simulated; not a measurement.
{"formula": "SrRuO3", "space_group": "Cmcm", "property": "magnetic ground state among collinear orders", "method": {"name": "r²SCAN", "program": "dft", "known_error": "On insulators without a U in our tests, it told rightly whether a magnet has a net moment or is an antiferromagnet in 124 of 135, missed measured ordered moments by 0.4 μB on average, and gave an order to 9 of 22 that really have none. Its competing phases and elements may have used one too. Put on one zero, their energies agreed within 0.13 meV per atom in nine of ten, but about one magnetic run in fifty ended in another state."}, "notes": ["The moments are spins alone, and a site's is that within a sphere whose radius is about 0.4 of its atom's shortest bond. That holds only a third to three quarters of a 4d or 5d ion's spin."], "caution": "Some of these results are doubtful; see the notes after them.", "structure": {"cell": {"a": 3.203, "b": 10.173, "c": 7.458}, "sites": [["Sr", "4c", 0, 0.2497, 0.25], ["Ru", "4a", 0, 0, 0], ["O", "4c", 0, 0.9441, 0.25], ["O", "8f", 0, 0.3784, 0.5447]], "relaxed_in": "r²SCAN", "starting_structure": "a calculated one from the Materials Project"}, "values": {"magnetic_order": "antiferromagnetic", "kind_of_order_is_decided_in_this_method": true, "net_moment_μB_per_formula_unit": 0.0, "site_moments_μB": {"Ru": [1.02, -1.02]}, "list_of_orders": [{"order": "the ground state's order (spins opposed in all of the Ru–Ru pairs at 3.19 Å, all at 3.75 Å and half at 5.36 Å)", "energy_meV_per_magnetic_atom": -115}, {"order": "spins opposed in half of the Ru–Ru pairs at 3.19 Å, all at 3.75 Å and 3/4 at 5.36 Å", "energy_meV_per_magnetic_atom": -87}, {"order": "spins opposed in half of the Ru–Ru pairs at 3.19 Å, all at 3.75 Å and 1/4 at 5.36 Å", "energy_meV_per_magnetic_atom": -86}, {"order": "spins opposed in all of the Ru–Ru pairs at 3.19 Å, half at 3.75 Å and half at 5.36 Å", "energy_meV_per_magnetic_atom": -85}, {"order": "parallel spins", "energy_meV_per_magnetic_atom": 0}]}, "measured": ["Measured on SrRuO3 (orthorhombic perovskite, Pnma): saturation moment per atom 0.28 μB.", "Measured on SrRuO3 (orthorhombic distorted perovskite (GdFeO3 type), Pnma): saturation moment per atom 0.28 μB (high-field magnetization).", "Measured on SrRuO3 (orthorhombic): saturation moment per atom 0.28 μB (low temperature)."], "ground_state": {"method": "r²SCAN", "program": "dft", "energy_above_hull_meV_per_atom": 33}, "notes_on_the_results": {"notes": ["By their coarse meshes of k-points, the list's energies can be several meV off.", "The crystal lies 33 meV per atom above another structure of this formula, one from the Materials Project in space group Pnma.", "Spins are opposed in all of the Ru–Ru pairs at 3.20 Å and in all at 3.73 Å. The spins form alternating (112) layers, 2.4 Å apart. The pairs that O bridges at over 140° are Ru–O–Ru at 3.73 Å (146°), all opposed.", "This is the lowest state found from 12 collinear starts. The list's distances and energies, per Ru, are from rougher runs with fewer k-points, on the structure relaxed from parallel spins. With the two compared states relaxed and with the full k-points, this state lies 128 meV per Ru below parallel spins. The list leaves out further states, from −60 up. In the list, the state at 0 is a metal.", "Without a U, the gap in r²SCAN of a compound with moments on an open d shell can be several times too narrow.", "The ground state leaves out spin–orbit coupling, which is strong on Ru, and can change or remove the moments, and with them the order and any gap."]}}